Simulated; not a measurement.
{"formula": "La2BiO5", "space_group": "C2", "property": "spontaneous polarisation and its reversal", "method": {"name": "r²SCAN, with a search for a non-polar structure from which the Berry phase could be followed, at 0 K", "program": "The DFT code, with our own scripts for that search", "known_error": "In our tests on eight crystals a second program repeated the reference's energy within about 4 meV per atom, but those references all had sound paths to their crystals, and lay less than 200 meV per atom above them."}, "notes": ["The reference was relaxed with its symmetry held, and is given with its own axes, origin and order of sites.", "The search went on to far references, which take a large shear, or a shift of over 1.2 Å for some atom or 0.56 Å as a root mean square.", "Of four far references that were found, DFT was given only the one that a learned potential, PET-OMat, chose after relaxing each itself. No value here is the potential's.", "References were sought only in the crystal's primitive cell. An antipolar order that needs a larger cell wasn't tried, and could lie far lower, even below the crystal.", "The values leave out spin–orbit coupling.", "The remaining notes are on the crystal's structure and ground state.", "The gap in r²SCAN is typically 20 to 30% too narrow, by our tests."], "caution": "Some of these results are doubtful; see the notes after them.", "structure": {"cell": {"a": 5.684, "b": 17.007, "c": 5.613, "beta": 93.78}, "sites": [["La", "2a", 0, 0, 0], ["La", "2a", 0, 0.3247, 0], ["La", "2a", 0, 0.6618, 0], ["La", "2b", 0, 0.1633, 0.5], ["Bi", "2b", 0, 0.5115, 0.5], ["Bi", "2b", 0, 0.8074, 0.5], ["O", "4c", 0.1604, 0.4259, 0.7336], ["O", "4c", 0.2351, 0.7451, 0.2615], ["O", "4c", 0.2383, 0.585, 0.7373], ["O", "4c", 0.248, 0.5518, 0.2616], ["O", "4c", 0.2495, 0.2531, 0.2448]], "relaxed_in": "r²SCAN", "starting_structure": "a calculated one from the Materials Project"}, "values": {"spontaneous_polarisation_μC_per_cm2": null, "switching_barrier_upper_bound_meV_per_atom": null, "polar_well_depth_upper_bound_meV_per_atom": null, "ideal_switching_field_upper_bound_MV_per_cm": null, "reference_energy_above_the_crystal_meV_per_atom": 56.4, "reference_structure": {"space_group": "C222", "cell": {"a": 5.681, "b": 16.778, "c": 5.637}, "sites": [["La", "2a", 0, 0, 0], ["La", "2c", 0.5, 0, 0.5], ["La", "4g", 0, 0.3364, 0], ["Bi", "4h", 0, 0.1512, 0.5], ["O", "4k", 0.25, 0.25, 0.2983], ["O", "8l", 0.24, 0.0789, 0.2628], ["O", "8l", 0.2443, 0.1036, 0.7551]]}}, "ground_state": {"method": "r²SCAN", "program": "dft", "energy_above_hull_meV_per_atom": 109, "magnetic_order": "none"}, "notes_on_the_results": {"notes": ["No polarisation or barrier is given. The reference is a non-polar structure halfway to the reversed crystal, but it has no gap, or one under 0.15 eV, in r²SCAN (whose gaps are usually too narrow). Each atom is taken straight to a nearby place of its kind in the reversed copy, so routes on which a group turns far, and most on which layers slide, aren't tried.", "With no path to it, a reference this high says little of how firmly the crystal is polar, and no depth is given for the polar well.", "A far one, in space group C2/m, lies 27.9 meV per atom above the crystal. It gives no polarisation, since it has no gap, or one under 0.15 eV, in r²SCAN (whose gaps are usually too narrow).", "The remaining notes are on the crystal's structure and ground state.", "The crystal's relaxation began in space group P1 with 16 atoms in the primitive cell, and ended within 0.03 Å of the higher symmetry of space group C2."]}, "run_times": {"this_property": ["r²SCAN relaxation (16 atoms, 36 k-points, 8 steps): 32 s on 4 vCPUs (AMD EPYC).", "r²SCAN relaxation, 4 runs (16 atoms): from 17 s (36 k-points, 8 steps) to 32 s (144 k-points, 5 steps) on 16 vCPUs (AMD EPYC), summing to 1.7 min.", "r²SCAN single point (16 atoms, 324 k-points): 15 s on 16 vCPUs (AMD EPYC).", "The learned potential PET-OMat, screening of polarisation-switching paths (16 atoms, 4 paths): 30 s on 4 vCPUs (AMD EPYC).", "Together these used 36 vCPU-minutes."]}}